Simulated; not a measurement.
{"material": "amorphous Si₄₈Se₂₉Te₂₃", "nominal_atomic_percent": {"Se": 29.0, "Si": 48.0, "Te": 23.0}, "how_its_cells_were_made": "A learned potential (a NEP) cooled 6 melts of about 100 atoms (starting temperature 1200 K) at 0.7 K/ps, under 0.3 GPa, and another, PET-MAD, annealed them. VASP, in r²SCAN+rVV10 without spin, then relaxed each glass's atoms and volume at 0 K. The melts were cooled under a load, which was chosen to bring six trial glasses near their measured densities. So fast a quench leaves more disorder than a real glass has, and the composition may really crystallise or unmix.", "cell": "Number 2 of 6. One cell's values scatter about the glass's.", "atoms_in_the_cell": {"Se": 29, "Si": 48, "Te": 23}, "structure": {"method": "A learned potential's quench, last relaxed in r²SCAN+rVV10 by our DFT code.", "cubic_cell_side_angstrom": 14.456, "positions_angstrom": {"Se": [[8.2, 1.61, 0.85], [0.12, 4.98, 0.51], [9.23, 7.69, 7.95], [0.4, 10.42, 7.68], [9.04, 13.24, 2.94], [2.88, 14.02, 3.32], [12.95, 8.14, 12.39], [4.78, 3.16, 2.7], [11.13, 10.67, 8.31], [7.55, 4.93, 1.37], [4.96, 4.65, 6.21], [11.94, 11.65, 11.82], [14.0, 4.51, 4.28], [2.71, 11.24, 10.21], [10.71, 5.87, 14.29], [9.31, 7.81, 11.29], [3.59, 11.66, 6.25], [10.59, 4.61, 9.12], [1.11, 6.05, 10.56], [1.4, 10.54, 3.47], [2.49, 1.34, 6.74], [8.7, 9.71, 5.13], [7.95, 10.91, 9.68], [11.25, 2.88, 5.88], [12.89, 7.47, 8.61], [0.92, 14.05, 9.46], [8.62, 13.35, 6.95], [5.72, 13.64, 0.7], [9.3, 2.64, 12.18]], "Si": [[1.32, 3.96, 11.44], [2.43, 4.77, 1.42], [0.55, 1.19, 5.49], [7.47, 7.05, 2.34], [7.72, 7.87, 6.23], [13.3, 13.39, 12.45], [8.52, 6.52, 4.42], [11.71, 4.39, 4.2], [13.33, 6.64, 10.72], [12.05, 12.73, 7.92], [4.12, 8.11, 4.96], [6.95, 12.19, 8.09], [2.75, 4.71, 5.7], [1.59, 1.48, 3.45], [2.64, 3.57, 3.48], [1.29, 10.52, 11.88], [8.96, 6.17, 9.68], [8.9, 6.96, 13.38], [6.98, 0.47, 13.75], [5.71, 4.79, 4.04], [10.93, 4.12, 12.84], [1.91, 3.7, 13.84], [13.35, 3.0, 1.04], [0.99, 12.78, 3.74], [7.12, 5.48, 13.65], [5.66, 10.8, 6.7], [0.29, 1.22, 1.59], [14.37, 13.43, 5.72], [3.81, 6.73, 1.12], [5.21, 6.96, 3.1], [7.25, 0.04, 2.2], [13.55, 0.43, 10.59], [13.53, 2.95, 5.93], [13.52, 10.07, 11.25], [7.74, 13.12, 4.84], [3.96, 9.55, 11.13], [2.03, 3.42, 7.59], [12.08, 4.62, 10.87], [6.84, 11.0, 4.74], [5.5, 8.48, 6.93], [6.72, 12.21, 11.1], [14.37, 12.64, 7.91], [13.1, 9.7, 8.98], [13.65, 2.77, 11.3], [7.32, 3.75, 12.09], [2.29, 8.43, 12.47], [12.57, 2.53, 13.39], [3.5, 10.32, 4.38]], "Te": [[6.8, 4.88, 9.89], [11.39, 0.31, 9.27], [8.4, 8.74, 0.69], [13.54, 13.55, 2.16], [6.17, 0.57, 4.41], [5.48, 2.06, 12.48], [11.04, 6.79, 4.41], [5.37, 10.79, 2.71], [5.44, 13.68, 9.45], [3.21, 3.2, 9.87], [11.1, 3.13, 2.13], [11.61, 0.23, 13.84], [1.87, 7.06, 5.46], [4.49, 7.81, 9.17], [1.69, 1.16, 13.92], [0.84, 12.29, 13.63], [2.65, 8.89, 0.56], [4.81, 6.34, 13.22], [5.64, 10.64, 12.69], [8.07, 4.06, 4.68], [8.49, 13.52, 12.31], [11.88, 13.2, 5.43], [14.1, 3.9, 8.13]]}}, "density": {"method": "The volume that VASP's r²SCAN+rVV10 gave after the learned potential's quench.", "known_error": "It was about 4% under the measured density in 32 chalcogenide glasses and films.", "g_per_cm3": 3.61}, "thermal_conductivity": {"method": "Calculated by the harmonic theory of Allen and Feldman, in r²SCAN+rVV10 without spin, by our plane-wave PAW DFT code. That relaxed the cell's atoms again at its volume, to 0.003 eV/Å, and found its force constants by perturbation theory, at 300 eV and Γ. They were interpolated to 4×4×4 wavevectors, with the long-ranged forces of the Born charges. A mode's diffusivity sums its couplings to the others by the heat flux, and we gave that sum's delta function a Gaussian's standard deviation of 0.53 meV, which is four spacings of the lower half of the modes. The modes have Bose–Einstein statistics, and the structure is frozen at every temperature. Anharmonicity, the long free paths of sound waves, any electrons' heat and a film's interfaces are left out.", "known_error": "It usually reads low, and it failed its check on changes. For about 35 chalcogenide glasses and films at room temperature, it gave a median of about 0.75 of the measured value, and 0.6 to 1.15 for eight in ten. Most bulk selenides read about 0.7, as did Ge₂Sb₂Te₅, the best-measured film, while one laboratory's films and two Te-rich glasses mostly read high. It followed the changes among bulk Ge–Ga–Se glasses, but among like tellurides it did worse than assuming none. Other temperatures are unchecked, and many such glasses soften or crystallise below 600 K.", "at_300_k_w_per_m_k": 0.169, "along_x_y_and_z_at_300_k_w_per_m_k": [0.136, 0.165, 0.206], "by_temperature_w_per_m_k": {"100 K": 0.137, "150 K": 0.152, "200 K": 0.161, "250 K": 0.166, "300 K": 0.169, "400 K": 0.173, "500 K": 0.174, "600 K": 0.175}}, "dielectric_response": {"method": "Perturbation theory in r²SCAN+rVV10 by our DFT code, on one shifted k-point, with the ions' part from the harmonic modes at Γ. One soft mode can dominate that part in a cell.", "known_error": "These weren't checked against measurements, and defect levels in a quenched cell's gap can inflate them. In 99 chalcogenide cells the electronic constant was a median 6% above that of a method in VASP, and the static one 9%. In this cell, the program warned that the k-points may be too few for this response.", "electronic_dielectric_constant": 7.67, "static_dielectric_constant": 9.56, "mean_born_charges_e": {"Se": -1.39, "Si": 1.32, "Te": -1.0}}, "run_times": ["r²SCAN+rVV10 relaxation, perturbation theory with a field and Allen–Feldman sums in our DFT code (100 atoms): 731 s on 16 vCPUs (AMD EPYC)."]}